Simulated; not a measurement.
{"formula": "LaYMg3", "space_group": "Imma", "property": "electric field gradients and quadrupole couplings", "method": {"name": "r²SCAN", "program": "dft", "known_error": "These runs use the DFT code's usual PAW data, as the ground state did."}, "notes": ["The gradients are for atoms at rest. Vzz is the tensor's principal value of largest size. A coupling is the size of eQVzz/h, for the isotope's tabulated quadrupole moment Q (Stone, IAEA, INDC(NDS)-0833, 2021). A site's number counts its element's sites in the structure's order.", "The gradients are those of the magnetic state, whose order, uneven filling of the orbitals or slight distortion can give a site a gradient or an asymmetry that the structure's symmetry forbids. Where it makes a site's atoms differ, the largest is given. An NQR line leaves out the hyperfine field of that order, which would split it."], "caution": "The crystal's structure or ground state is in some doubt; see the notes after the results.", "structure": {"cell": {"a": 5.322, "b": 19.504, "c": 10.839}, "sites": [["La", "8h", 0, 0.0476, 0.1183], ["Y", "4e", 0, 0.25, 0.1166], ["Y", "4e", 0, 0.25, 0.618], ["Mg", "8h", 0, 0.0653, 0.5999], ["Mg", "8h", 0, 0.1433, 0.8596], ["Mg", "8h", 0, 0.1566, 0.3672]], "relaxed_in": "r²SCAN", "starting_structure": "a calculated one from the Alexandria database"}, "values": {"sites": {"La": {"Vzz_1e21_V_per_m2": 13.3, "asymmetry": 0.24, "Vzz_axis": "along its bonds to La and Mg", "isotope": "139La", "quadrupole_coupling_size_MHz": 66.2, "highest_NQR_line_MHz": 14.1}, "Y1": {"Vzz_1e21_V_per_m2": -2.08, "asymmetry": 0.1}, "Y2": {"Vzz_1e21_V_per_m2": -2.9, "asymmetry": 0.15}, "Mg1": {"Vzz_1e21_V_per_m2": 0.47, "asymmetry": 0.69, "isotope": "25Mg", "quadrupole_coupling_size_MHz": 2.25, "highest_NQR_line_MHz": 0.626}, "Mg2": {"Vzz_1e21_V_per_m2": -0.51, "asymmetry": 0.61, "isotope": "25Mg", "quadrupole_coupling_size_MHz": 2.44, "highest_NQR_line_MHz": 0.69}, "Mg3": {"Vzz_1e21_V_per_m2": -0.5, "asymmetry": 0.48, "isotope": "25Mg", "quadrupole_coupling_size_MHz": 2.42, "highest_NQR_line_MHz": 0.696}}}, "ground_state": {"method": "r²SCAN", "program": "dft", "energy_above_hull_meV_per_atom": 66, "magnetic_order": "ferromagnetic", "kind_of_order_is_decided_in_this_method": false}, "notes_on_the_results": {"notes": ["At Y1, Y2, Mg1, Mg2 and Mg3, a coarser mesh of k-points may change the gradient by up to a quarter, or by 0.04 × 10²¹ V/m² where it is small.", "The remaining notes are on the crystal's structure and ground state.", "The magnetic order is undecided, since the lowest states are too close to rank with confidence. DFT often gives a metal weak moments that the real one lacks, so this one's may not be real."]}, "run_times": {"this_property": ["r²SCAN single point with electric field gradients (20 atoms, 384 k-points, spin-polarised): 5.8 min on 16 vCPUs (Intel Xeon).", "r²SCAN single point with electric field gradients on a coarser k-mesh as a check (20 atoms, 192 k-points, spin-polarised): 2.1 min on 16 vCPUs (Intel Xeon).", "Together these used 2.1 vCPU-hours."]}}